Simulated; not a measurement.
{"material": "Al₀.₀₆₂₅Ga₀.₉₃₇₅N/Al₀.₅Ga₀.₅N on ZnO(0001)", "family": "junctions of wurtzite nitrides and oxides", "design": {"substrate": "ZnO", "face": "0001", "first": "Al0.0625Ga0.9375N", "second": "Al0.5Ga0.5N"}, "junction": "Al₀.₀₆₂₅Ga₀.₉₃₇₅N/Al₀.₅Ga₀.₅N on ZnO(0001)", "substrate": "ZnO", "face": "0001", "method": "VASP. Each layer is strained to the substrate's lattice and relaxed in r²SCAN+rVV10. Its band edges are HSE06's, plus the shift that spin–orbit coupling gives the valence edge in r²SCAN. A superlattice of the two, relaxed in r²SCAN, lines them up. An alloy's conduction edge is the centre of its lowest unfolded valley.", "check_against_measurements": {"summary": "Against ten measured wurtzite junctions, all with GaN or ZnO as one side, changes in the barrier for holes were worse than predicting none. That comes from ScAlN on GaN, which missed a second-hand value (Jin et al., 2020, as quoted by Lonergan et al., 2026) by 0.79 eV. Our DFT code gives the same barrier within 0.01, and the cause is unchecked. Scandium was left out of these rules after that was seen. The other nine missed by 0.07 on average, where their measured barriers average only 0.11 and none is over 0.25, so they miss the bar too. Of four barriers for electrons, two came out at about half the measured value, and one at over twice it. Larger barriers are unchecked, and the gaps weren't scored.", "properties": {"barrier for electrons": {"bar": "missed, with only four measured junctions against the six needed, which were 0.18 eV off on barriers that average 0.33", "least_change_taken_as_resolved": "0.35 eV"}, "barrier for holes": {"bar": "missed, with an error in a change of 0.25 eV, or 0.09 without one junction with scandium, where predicting no change has 0.17 and the bar is half of that", "least_change_taken_as_resolved": "0.35 eV"}}, "failed": {"barrier for holes, counting one junction with scandium, which was then left out of the family": "an error in a change of 0.25 eV, against a bar of 0.09 and 0.17 for predicting no change"}}, "limits": "The atoms are at rest and the interfaces abrupt. Each layer is taken as coherent and uniform, whether or not it could be grown so. This method's gaps are mostly too small, by up to about 0.3 eV in cubic III–V compounds, 0.5 in cubic II–VI ones and 0.9 in ZnO, so it can close a narrow gap that is really open. On this polar face the layers' polarisation gives them fields. The barriers are the steps at the interfaces, without those. An alloy's small cell can split its top valence bands without any strain, which lifts its valence edge. The small cell also mixes the valleys, so the conduction edge can lie 0.3 eV above the cell's lowest level, and is then uncertain by about 0.1. The line-up is the mean over two cuts of the alloy's cell, of which the first is shown.", "definition": "A barrier is the step in energy that a carrier meets in passing from the first layer into the second, as the mean of the superlattice's two interfaces. For electrons it is the second layer's conduction edge less the first's, and for holes the first layer's valence edge less the second's.", "barriers_eV": {"HSE06": {"electrons": 0.484, "holes": 0.236}, "HSE06 with spin–orbit coupling": {"electrons": 0.484, "holes": 0.237}}, "alignment_as_calculated": "of type I, with both carriers in the first layer, though its smaller barrier is near enough to zero for the method's error to change the type", "fields_along_0001_in_the_superlattices_layers_MV_per_cm": [-2.3, 2.0], "first_layer": {"material": "Al0.0625Ga0.9375N", "cell": "one special quasirandom structure of 32 atoms", "unstrained_a_by_Vegards_law_A": 3.177, "mean_strain_in_plane_percent": 1.61, "strain_along_growth_axis_percent": -0.73, "mean_tensile_stress_in_plane_GPa": 7.0, "mean_bond_lengths_A": {"Al–N": 1.912, "Ga–N": 1.963}, "band_gap_eV": {"HSE06": 3.141, "HSE06 with spin–orbit coupling": 3.141}, "HSE06_valleys_above_conduction_edge_eV": {"Γ": [0.0], "U": [2.23, 2.23, 2.23], "M": [2.93, 2.93, 2.93], "K": [3.29]}, "r2SCAN_splitting_of_top_two_valence_bands_by_strain_and_the_cells_low_symmetry_eV": 0.094, "structure_before_relaxing": {"cell_A": [[6.456, 0.0, 0.0], [-3.228, 5.591, 0.0], [0.0, 0.0, 10.238]], "symbols": ["Al", "N", "Ga", "N", "Ga", "N", "Ga", "N", "Ga", "N", "Ga", "N", "Ga", "N", "Ga", "N", "Ga", "N", "Ga", "N", "Ga", "N", "Ga", "N", "Ga", "N", "Ga", "N", "Ga", "N", "Ga", "N"], "positions_A": [[0.0, 1.864, 1.28], [0.0, 1.864, 3.199], [1.614, 0.932, 3.839], [1.614, 0.932, 0.64], [0.0, 1.864, 6.399], [0.0, 1.864, 8.318], [1.614, 0.932, 8.958], [1.614, 0.932, 5.759], [-1.614, 4.659, 1.28], [-1.614, 4.659, 3.199], [0.0, 3.727, 3.839], [0.0, 3.727, 0.64], [-1.614, 4.659, 6.399], [-1.614, 4.659, 8.318], [0.0, 3.727, 8.958], [0.0, 3.727, 5.759], [3.228, 1.864, 1.28], [3.228, 1.864, 3.199], [4.842, 0.932, 3.839], [4.842, 0.932, 0.64], [3.228, 1.864, 6.399], [3.228, 1.864, 8.318], [4.842, 0.932, 8.958], [4.842, 0.932, 5.759], [1.614, 4.659, 1.28], [1.614, 4.659, 3.199], [3.228, 3.727, 3.839], [3.228, 3.727, 0.64], [1.614, 4.659, 6.399], [1.614, 4.659, 8.318], [3.228, 3.727, 8.958], [3.228, 3.727, 5.759]]}, "structure_after_relaxing": {"cell_A": [[6.456, 0.0, 0.0], [-3.228, 5.591, 0.0], [0.0, 0.0, 10.261]], "symbols": ["Al", "N", "Ga", "N", "Ga", "N", "Ga", "N", "Ga", "N", "Ga", "N", "Ga", "N", "Ga", "N", "Ga", "N", "Ga", "N", "Ga", "N", "Ga", "N", "Ga", "N", "Ga", "N", "Ga", "N", "Ga", "N"], "positions_A": [[0.0, 1.864, 1.266], [0.0, 1.864, 3.167], [1.608, 0.935, 3.824], [1.578, 0.953, 0.674], [0.0, 1.864, 6.4], [0.0, 1.864, 8.352], [1.612, 0.933, 8.974], [1.612, 0.933, 5.781], [-1.613, 4.66, 1.267], [-1.614, 4.659, 3.221], [-0.0, 3.721, 3.824], [0.0, 3.686, 0.674], [-1.612, 4.66, 6.398], [-1.611, 4.661, 8.357], [-0.0, 3.725, 8.974], [-0.0, 3.725, 5.781], [3.228, 1.863, 1.267], [3.228, 1.864, 3.221], [4.848, 0.935, 3.824], [4.878, 0.953, 0.674], [3.228, 1.862, 6.398], [3.228, 1.86, 8.357], [4.844, 0.933, 8.974], [4.844, 0.933, 5.781], [1.613, 4.66, 1.267], [1.614, 4.659, 3.221], [3.228, 3.727, 3.833], [3.228, 3.727, 0.655], [1.612, 4.66, 6.398], [1.611, 4.661, 8.357], [3.228, 3.727, 8.964], [3.228, 3.727, 5.79]]}}, "second_layer": {"material": "Al0.5Ga0.5N", "cell": "one special quasirandom structure of 32 atoms", "unstrained_a_by_Vegards_law_A": 3.142, "mean_strain_in_plane_percent": 2.74, "strain_along_growth_axis_percent": -1.28, "mean_tensile_stress_in_plane_GPa": 11.9, "mean_bond_lengths_A": {"Al–N": 1.921, "Ga–N": 1.971}, "band_gap_eV": {"HSE06": 3.86, "HSE06 with spin–orbit coupling": 3.862}, "HSE06_valleys_above_conduction_edge_eV": {"Γ": [0.0], "U": [1.77, 1.77, 1.78], "M": [2.22, 2.23, 2.26], "K": [2.53]}, "r2SCAN_splitting_of_top_two_valence_bands_by_strain_and_the_cells_low_symmetry_eV": 0.223, "structure_before_relaxing": {"cell_A": [[6.456, 0.0, 0.0], [-3.228, 5.591, 0.0], [0.0, 0.0, 9.989]], "symbols": ["Al", "N", "Al", "N", "Ga", "N", "Ga", "N", "Al", "N", "Al", "N", "Ga", "N", "Ga", "N", "Al", "N", "Ga", "N", "Al", "N", "Ga", "N", "Ga", "N", "Al", "N", "Ga", "N", "Al", "N"], "positions_A": [[0.0, 1.864, 1.249], [0.0, 1.864, 3.122], [1.614, 0.932, 3.746], [1.614, 0.932, 0.624], [0.0, 1.864, 6.243], [0.0, 1.864, 8.116], [1.614, 0.932, 8.74], [1.614, 0.932, 5.619], [-1.614, 4.659, 1.249], [-1.614, 4.659, 3.122], [0.0, 3.727, 3.746], [0.0, 3.727, 0.624], [-1.614, 4.659, 6.243], [-1.614, 4.659, 8.116], [0.0, 3.727, 8.74], [0.0, 3.727, 5.619], [3.228, 1.864, 1.249], [3.228, 1.864, 3.122], [4.842, 0.932, 3.746], [4.842, 0.932, 0.624], [3.228, 1.864, 6.243], [3.228, 1.864, 8.116], [4.842, 0.932, 8.74], [4.842, 0.932, 5.619], [1.614, 4.659, 1.249], [1.614, 4.659, 3.122], [3.228, 3.727, 3.746], [3.228, 3.727, 0.624], [1.614, 4.659, 6.243], [1.614, 4.659, 8.116], [3.228, 3.727, 8.74], [3.228, 3.727, 5.619]]}, "structure_after_relaxing": {"cell_A": [[6.456, 0.0, 0.0], [-3.228, 5.591, 0.0], [0.0, 0.0, 10.022]], "symbols": ["Al", "N", "Al", "N", "Ga", "N", "Ga", "N", "Al", "N", "Al", "N", "Ga", "N", "Ga", "N", "Al", "N", "Ga", "N", "Al", "N", "Ga", "N", "Ga", "N", "Al", "N", "Ga", "N", "Al", "N"], "positions_A": [[0.003, 1.862, 1.248], [0.035, 1.882, 3.146], [1.618, 0.932, 3.706], [1.616, 0.93, 0.716], [0.009, 1.865, 6.217], [0.005, 1.864, 8.171], [1.62, 0.932, 8.767], [1.654, 0.95, 5.612], [-1.621, 4.657, 1.246], [-1.62, 4.659, 3.154], [-0.006, 3.727, 3.706], [-0.038, 3.707, 0.705], [-1.617, 4.66, 6.218], [-1.65, 4.642, 8.182], [-0.005, 3.729, 8.767], [-0.003, 3.729, 5.602], [3.226, 1.87, 1.239], [3.192, 1.889, 3.133], [4.837, 0.939, 3.723], [4.84, 0.975, 0.697], [3.22, 1.869, 6.227], [3.221, 1.906, 8.135], [4.835, 0.938, 8.751], [4.805, 0.952, 5.68], [1.622, 4.655, 1.236], [1.619, 4.619, 3.191], [3.233, 3.722, 3.721], [3.268, 3.703, 0.639], [1.617, 4.65, 6.226], [1.648, 4.637, 8.197], [3.232, 3.72, 8.756], [3.231, 3.684, 5.618]]}}, "superlattice_before_relaxing": {"cell_A": [[6.456, 0.0, 0.0], [-3.228, 5.591, 0.0], [0.0, 0.0, 30.425]], "symbols": ["Al", "N", "Ga", "N", "Ga", "N", "Ga", "N", "Ga", "N", "Ga", "N", "Ga", "N", "Ga", "N", "Ga", "N", "Ga", "N", "Ga", "N", "Ga", "N", "Ga", "N", "Ga", "N", "Ga", "N", "Ga", "N", "Al", "N", "Ga", "N", "Ga", "N", "Ga", "N", "Ga", "N", "Ga", "N", "Ga", "N", "Ga", "N", "Al", "N", "Al", "N", "Ga", "N", "Ga", "N", "Al", "N", "Al", "N", "Ga", "N", "Ga", "N", "Al", "N", "Ga", "N", "Al", "N", "Ga", "N", "Ga", "N", "Al", "N", "Ga", "N", "Al", "N", "Al", "N", "Al", "N", "Al", "N", "Al", "N", "Al", "N", "Ga", "N", "Ga", "N", "Al", "N"], "positions_A": [[0.0, 1.864, 1.266], [0.0, 1.864, 3.167], [1.608, 0.935, 3.824], [1.578, 0.953, 0.674], [0.0, 1.864, 6.4], [0.0, 1.864, 8.352], [1.612, 0.933, 8.974], [1.612, 0.933, 5.781], [-1.613, 4.66, 1.267], [-1.614, 4.659, 3.221], [-0.0, 3.721, 3.824], [0.0, 3.686, 0.674], [-1.612, 4.66, 6.398], [-1.611, 4.661, 8.357], [0.0, 3.725, 8.974], [0.0, 3.725, 5.781], [3.228, 1.863, 1.267], [3.228, 1.864, 3.221], [4.848, 0.935, 3.824], [4.878, 0.953, 0.674], [3.228, 1.862, 6.398], [3.228, 1.86, 8.357], [4.844, 0.933, 8.974], [4.844, 0.933, 5.781], [1.613, 4.66, 1.267], [1.614, 4.659, 3.221], [3.228, 3.727, 3.833], [3.228, 3.727, 0.655], [1.612, 4.66, 6.398], [1.611, 4.661, 8.357], [3.228, 3.727, 8.964], [3.228, 3.727, 5.79], [0.0, 1.864, 11.527], [0.0, 1.864, 13.428], [1.608, 0.935, 14.085], [1.578, 0.953, 10.935], [-1.613, 4.66, 11.528], [-1.614, 4.659, 13.482], [-0.0, 3.721, 14.085], [0.0, 3.686, 10.935], [3.228, 1.863, 11.528], [3.228, 1.864, 13.482], [4.848, 0.935, 14.085], [4.878, 0.953, 10.935], [1.613, 4.66, 11.528], [1.614, 4.659, 13.482], [3.228, 3.727, 14.094], [3.228, 3.727, 10.916], [0.003, 1.862, 16.64], [0.035, 1.882, 18.538], [1.618, 0.932, 19.097], [1.616, 0.93, 16.107], [0.009, 1.865, 21.608], [0.005, 1.864, 23.562], [1.62, 0.932, 24.158], [1.654, 0.95, 21.004], [-1.621, 4.657, 16.637], [-1.62, 4.659, 18.546], [-0.006, 3.727, 19.097], [-0.038, 3.707, 16.097], [-1.617, 4.66, 21.61], [-1.65, 4.642, 23.574], [-0.005, 3.729, 24.158], [-0.003, 3.729, 20.994], [3.226, 1.87, 16.631], [3.192, 1.889, 18.524], [4.837, 0.939, 19.114], [4.84, 0.975, 16.089], [3.22, 1.869, 21.618], [3.221, 1.906, 23.527], [4.835, 0.938, 24.142], [4.805, 0.952, 21.072], [1.622, 4.655, 16.627], [1.619, 4.619, 18.582], [3.233, 3.722, 19.112], [3.268, 3.703, 16.03], [1.617, 4.65, 21.618], [1.648, 4.637, 23.588], [3.232, 3.72, 24.148], [3.231, 3.684, 21.01], [0.003, 1.862, 26.662], [0.035, 1.882, 28.56], [1.618, 0.932, 29.12], [1.616, 0.93, 26.129], [-1.621, 4.657, 26.66], [-1.62, 4.659, 28.568], [-0.006, 3.727, 29.12], [-0.038, 3.707, 26.119], [3.226, 1.87, 26.653], [3.192, 1.889, 28.546], [4.837, 0.939, 29.136], [4.84, 0.975, 26.111], [1.622, 4.655, 26.649], [1.619, 4.619, 28.604], [3.233, 3.722, 29.135], [3.268, 3.703, 26.053]]}, "superlattice_after_relaxing": {"cell_A": [[6.456, 0.0, 0.0], [-3.228, 5.591, 0.0], [0.0, 0.0, 30.425]], "symbols": ["Al", "N", "Ga", "N", "Ga", "N", "Ga", "N", "Ga", "N", "Ga", "N", "Ga", "N", "Ga", "N", "Ga", "N", "Ga", "N", "Ga", "N", "Ga", "N", "Ga", "N", "Ga", "N", "Ga", "N", "Ga", "N", "Al", "N", "Ga", "N", "Ga", "N", "Ga", "N", "Ga", "N", "Ga", "N", "Ga", "N", "Ga", "N", "Al", "N", "Al", "N", "Ga", "N", "Ga", "N", "Al", "N", "Al", "N", "Ga", "N", "Ga", "N", "Al", "N", "Ga", "N", "Al", "N", "Ga", "N", "Ga", "N", "Al", "N", "Ga", "N", "Al", "N", "Al", "N", "Al", "N", "Al", "N", "Al", "N", "Al", "N", "Ga", "N", "Ga", "N", "Al", "N"], "positions_A": [[0.006, 1.866, 1.246], [0.004, 1.865, 3.152], [1.608, 0.934, 3.808], [1.577, 0.952, 0.628], [-0.001, 1.863, 6.386], [-0.001, 1.863, 8.348], [1.611, 0.934, 8.968], [1.612, 0.932, 5.774], [-1.613, 4.66, 1.24], [-1.614, 4.66, 3.204], [-0.0, 3.721, 3.806], [-0.004, 3.684, 0.633], [-1.612, 4.66, 6.388], [-1.611, 4.66, 8.357], [0.001, 3.724, 8.97], [-0.001, 3.725, 5.772], [3.22, 1.865, 1.249], [3.225, 1.865, 3.209], [4.848, 0.935, 3.798], [4.876, 0.954, 0.69], [3.229, 1.861, 6.385], [3.229, 1.86, 8.355], [4.845, 0.933, 8.971], [4.844, 0.933, 5.767], [1.612, 4.651, 1.244], [1.614, 4.656, 3.206], [3.229, 3.728, 3.817], [3.231, 3.725, 0.62], [1.612, 4.661, 6.385], [1.611, 4.661, 8.355], [3.227, 3.727, 8.96], [3.229, 3.727, 5.782], [0.001, 1.863, 11.527], [0.002, 1.862, 13.435], [1.607, 0.933, 14.098], [1.578, 0.953, 10.938], [-1.613, 4.661, 11.526], [-1.613, 4.662, 13.487], [-0.005, 3.719, 14.093], [0.001, 3.685, 10.941], [3.227, 1.861, 11.529], [3.226, 1.861, 13.491], [4.848, 0.939, 14.095], [4.878, 0.952, 10.942], [1.612, 4.66, 11.534], [1.613, 4.659, 13.501], [3.232, 3.726, 14.1], [3.227, 3.727, 10.922], [0.004, 1.864, 16.631], [0.037, 1.883, 18.529], [1.619, 0.933, 19.1], [1.611, 0.931, 16.077], [0.009, 1.865, 21.616], [0.005, 1.864, 23.569], [1.621, 0.933, 24.171], [1.655, 0.951, 21.005], [-1.614, 4.661, 16.631], [-1.615, 4.661, 18.539], [-0.005, 3.727, 19.103], [-0.039, 3.703, 16.061], [-1.617, 4.66, 21.615], [-1.651, 4.642, 23.58], [-0.005, 3.729, 24.171], [-0.002, 3.729, 20.996], [3.224, 1.864, 16.619], [3.191, 1.885, 18.514], [4.837, 0.94, 19.115], [4.845, 0.976, 16.065], [3.222, 1.87, 21.625], [3.222, 1.908, 23.534], [4.835, 0.939, 24.161], [4.805, 0.953, 21.071], [1.614, 4.657, 16.623], [1.616, 4.62, 18.577], [3.234, 3.721, 19.106], [3.267, 3.708, 16.062], [1.619, 4.65, 21.626], [1.65, 4.637, 23.596], [3.232, 3.721, 24.165], [3.232, 3.683, 21.005], [0.004, 1.865, 26.678], [0.037, 1.885, 28.57], [1.611, 0.934, 29.149], [1.617, 0.93, 26.142], [-1.618, 4.657, 26.682], [-1.616, 4.659, 28.589], [-0.006, 3.721, 29.156], [-0.039, 3.708, 26.128], [3.225, 1.869, 26.679], [3.19, 1.887, 28.575], [4.844, 0.94, 29.163], [4.839, 0.976, 26.128], [1.619, 4.655, 26.674], [1.614, 4.618, 28.627], [3.233, 3.725, 29.156], [3.269, 3.703, 26.071]]}, "run_times": ["r²SCAN+rVV10 relaxation of a strained layer in VASP, 2 runs (32 atoms): 1,230 to 1,556 s each on 16 vCPUs (AMD EPYC, Intel Xeon).", "r²SCAN and HSE06 levels of a strained layer in VASP, 2 runs (32 atoms): 2,591 to 3,445 s each on 16 vCPUs (AMD EPYC).", "r²SCAN levels of a strained layer, without and with spin–orbit coupling, in VASP, 2 runs (32 atoms): 830 to 841 s each on 16 vCPUs (AMD EPYC, Intel Xeon).", "r²SCAN relaxation of the superlattice in VASP, 2 runs (96 atoms): 1,185 to 1,684 s each on 60 vCPUs (AMD EPYC)."]}